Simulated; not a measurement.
{"formula": "LiBiGe3Te5", "space_group": "R3m", "property": "effective masses", "method": {"name": "r²SCAN+rVV10 without spin–orbit coupling or phonons, as the bare bands' conductivity masses, averaged over each edge's carriers at 300 K", "program": "The DFT code and BoltzTraP2 26.3.1", "known_error": "In our tests on two lead chalcogenides, of whose gaps spin–orbit coupling takes much, masses without it were about four times the measured ones or more."}, "notes": ["A carrier's mass is the harmonic mean over directions.", "The distance to the next band is the least at one k-point, among the states within 0.1 eV of the edge.", "Coordinates of k are in the reciprocal axes of the conventional cell.", "The remaining notes are on the crystal's structure and ground state.", "The ground state's two gaps alone don't show whether spin–orbit coupling has inverted the bands.", "Without spin–orbit coupling, the gap in r²SCAN+rVV10 of a compound of Pb, Bi or Po can be far wider than the real one, as it is in PbTe and Bi₂Te₃.", "With spin–orbit coupling a gap in r²SCAN+rVV10 is usually too narrow, unless the bands are inverted, so it needn't be nearer the real one than the gap without."], "caution": "Some of these results are doubtful; see the notes after them.", "values": {"electron_mass_mₑ": 0.39, "electron_masses_by_direction_mₑ": {"in the ab plane": 0.29, "along c": 1.5}, "electron_density_of_states_mass_mₑ": 2.2, "effective_density_of_conduction_states_at_300_K_per_cm3": 7.9e+19, "conduction_bottom_at": "zone-boundary point k = (0, 0.5, 1)", "distance_to_the_next_conduction_band_eV": 0.0, "hole_mass_mₑ": 0.4, "hole_masses_by_direction_mₑ": {"in the ab plane": 0.35, "along c": 0.56}, "hole_density_of_states_mass_mₑ": 1.2, "effective_density_of_valence_states_at_300_K_per_cm3": 3.4e+19, "valence_top_at": "near k = (0, 0.12, 0.61)", "distance_to_the_next_valence_band_eV": 0.14}, "structure": {"cell": {"a": 4.247, "c": 53.469}, "sites": [["Li", "3a", 0, 0, 0], ["Bi", "3a", 0, 0, 0.3994], ["Ge", "3a", 0, 0, 0.2047], ["Ge", "3a", 0, 0, 0.6033], ["Ge", "3a", 0, 0, 0.8056], ["Te", "3a", 0, 0, 0.1013], ["Te", "3a", 0, 0, 0.2974], ["Te", "3a", 0, 0, 0.4998], ["Te", "3a", 0, 0, 0.6959], ["Te", "3a", 0, 0, 0.8986]], "relaxed_in": "r²SCAN+rVV10", "starting_structure": "a calculated one, made by putting other elements into a structure from the Materials Project or the Crystallography Open Database and relaxing it with the learned potential PET-OMat"}, "ground_state": {"method": "r²SCAN+rVV10", "program": "dft", "energy_above_hull_meV_per_atom": 41, "magnetic_order": "none"}, "notes_on_the_results": {"notes": ["Spin–orbit coupling, which is left out, takes much of HSE06's gap, so the real masses may be far from these, and even several times lighter.", "Spin–orbit coupling may invert these bands, which would make these masses false."]}, "run_times": {"this_property": ["r²SCAN+rVV10 single point with band energies, 2 runs (10 atoms, 49 k-points): 5 s (bands at 1 k-point) and 8 s (bands at 28 k-points) on 4 vCPUs (AMD EPYC).", "r²SCAN+rVV10 single point with band energies, 5 runs (10 atoms, 49 k-points): from 15 s (bands at 251 k-points) to 28 s (bands at 320 k-points) on 16 vCPUs, summing to 1.9 min.", "BoltzTraP2, band interpolation and Boltzmann transport (10 atoms, 6 bands, 681 irreducible k-points): 23 s on 4 vCPUs (Intel Xeon).", "Together these used 32 vCPU-minutes."]}}